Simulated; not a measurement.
{"formula": "Nb2SiTe4", "space_group": "P2_1/c", "property": "spin–orbit splittings at the band edges", "method": {"name": "r²SCAN with spin–orbit coupling", "program": "dft", "known_error": "In our tests on 11 semiconductors with no atom heavier than tellurium, r²SCAN's split-off energies were typically 5% under the measured ones (in Carrier and Wei, arXiv:cond-mat/0403409), while its gaps are usually too narrow, and its spin splittings have had only one test against measurement (Sakano et al., arXiv:1205.3005)."}, "notes": ["The bands, and so the gap, were made self-consistent with spin–orbit coupling, with no atom moved.", "The crystal has an inversion, which with time reversal keeps every level twofold, so no band's spins are split.", "Coordinates of k are in the reciprocal axes of the conventional cell."], "caution": "The crystal's structure or ground state is in some doubt; see the notes after the results.", "values": {"r²SCAN_gap_without_the_coupling_eV": 0.19, "r²SCAN_gap_with_the_coupling_eV": 0.18, "valence_top_at": "near k = (0.13, 0, −0.04)", "conduction_bottom_at": "near k = (0, 0.24, 0)", "valence_spin_splitting_meV": 0, "valence_spin_splitting_coefficient_α_eV_Å": 0, "conduction_spin_splitting_meV": 0, "conduction_spin_splitting_coefficient_α_eV_Å": 0}, "measured": ["Measured on Nb2SiTe4 (monoclinic layered, P21/c): band gap 0.3 eV (single crystal, 77 K, ARPES).", "Measured on Nb2SiTe4 (monoclinic layered, P21/c): band gap 0.39 eV (77 K, scanning tunnelling spectroscopy)."], "structure": {"cell": {"a": 6.36, "b": 7.924, "c": 15.003, "beta": 106.88}, "sites": [["Nb", "4e", 0.1466, 0.0367, 0.2497], ["Nb", "4e", 0.3536, 0.7124, 0.2501], ["Si", "4e", 0.2499, 0.1255, 0.7503], ["Te", "4e", 0.0631, 0.2347, 0.881], ["Te", "4e", 0.1156, 0.733, 0.8808], ["Te", "4e", 0.3845, 0.5176, 0.6188], ["Te", "4e", 0.4362, 0.017, 0.6193]], "relaxed_in": "r²SCAN+rVV10", "starting_structure": "a calculated one from the Materials Project"}, "ground_state": {"method": "r²SCAN+rVV10", "program": "dft", "energy_above_hull_meV_per_atom": 0, "magnetic_order": "none"}, "notes_on_the_results": {"notes": ["Without the coupling, neither edge is a threefold level that lies clear of the other bands, so no split-off energy is given.", "The remaining notes are on the crystal's structure and ground state.", "The ground state's band edges weren't searched for again with spin–orbit coupling, so its gap with that may be too wide.", "In r²SCAN+rVV10, a gap as narrow as this crystal's is often half the real one, or less."]}, "run_times": {"this_property": ["r²SCAN single point (28 atoms, 18 k-points): 20 s on 4 vCPUs (AMD EPYC).", "r²SCAN single point (28 atoms, 60 k-points): 23 s on 16 vCPUs (AMD EPYC).", "r²SCAN single point with band energies, 2 runs (28 atoms, 36 k-points): 29 s (bands at 26 k-points) and 50 s (bands at 92 k-points) on 16 vCPUs (AMD EPYC).", "r²SCAN+SOC single point with band energies (28 atoms, 24 k-points, with a search for the band edges over many further k-points): 55 s on 16 vCPUs (AMD EPYC).", "Together these used 43 vCPU-minutes."]}}